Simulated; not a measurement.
{"formula": "Sr2ZnMnO2S2", "space_group": "P3m1", "property": "lattice thermal conductivity", "of": {"temperature_K": 300}, "method": {"name": "the phonons' Boltzmann equation with three-phonon, four-phonon and isotope scattering but none by spins, and wave-like tunnelling between branches, on forces from r²SCAN", "program": "The DFT code, phono3py 4.13 and FourPhonon 1.3, with our own scripts for the force constants", "known_error": "In our test of r²SCAN near 300 K on 44 crystals that are bonded in three dimensions, it lay typically 13% above single crystals' measured values and 50% above polycrystals', and one in ten was off by a factor of 2. None of those was a metal or a magnet, or held hydrogen."}, "notes": ["The crystal is taken as perfectly ordered, and any mixing of its elements on one kind of site, as in a solid solution, would usually lower the conductivity, and greatly if their masses differ widely.", "The conductivity is a mean over directions, for the perfect lattice as it is at 0 K, whether or not that survives to this temperature.", "The force constants were fitted to the forces in 44 randomly displaced supercells, with Born charges found by perturbation theory with PBEsol+U, on the crystal as relaxed in that, with a U of 3.9 eV on Mn.", "The strongest bonds set the cubic forces' share, which says little of a loosely held atom.", "The carriers' medians are weighted by the heat that each mode carries, and that of the free path needn't be the product of the other two. These medians follow whichever modes still carry the heat, so more scattering can raise them.", "Branches are counted from the lowest at each wavevector.", "The phonons' mesh has 1,445 wavevectors, and a listed mode's share of the heat is that of all its equivalent wavevectors together. The modes nearest Γ also stand for the longer waves that the mesh misses, so their shares, and those of the lowest frequencies, depend on the mesh.", "Tunnelling between branches is in the conductivity, and is left out of the shares of the heat and of the medians.", "The grains' walls are taken to scatter every phonon. The values by axis within one grain include tunnelling.", "An element's sites are numbered in the order in which the structure lists them.", "The heat capacity and the diffusivity too are the vibrations' alone.", "Wavevectors q are in the reciprocal axes of the conventional cell.", "The remaining notes are on the crystal's structure and ground state.", "r²SCAN can choose the wrong magnetic order, or give one to a crystal that really has none."], "caution": "The crystal's structure or ground state is in some doubt; see the notes after the results.", "values": {"conductivity_W_per_m_K": 5.3, "conductivity_by_axis_W_per_m_K": {"a": 5.6, "b": 5.6, "c": 4.6}, "isotopically_pure_conductivity_W_per_m_K": 5.3, "conductivity_in_100_nm_grains_W_per_m_K": 3.5, "conductivity_by_axis_within_one_100_nm_grain_W_per_m_K": {"a": 4.0, "b": 4.0, "c": 2.6}, "frequency_below_which_heat_is_carried_in_100_nm_grains_cm-1": {"50%": 79, "90%": 168}, "percent_of_heat_by_the_lowest_three_branches_in_100_nm_grains": 46, "lattice_thermal_diffusivity_mm2_per_s": 2.8, "isochoric_heat_capacity_MJ_per_m3_K": 1.88, "heat_carriers": {"median_free_path_nm": 28, "median_speed_km_per_s": 2.5, "median_lifetime_ps": 9.3, "percent_of_heat_capacity_that_carries_half_the_heat": 1.5}, "frequency_below_which_heat_is_carried_cm-1": {"50%": 57, "90%": 136}, "percent_of_heat_by_frequency_cm-1": {"0 to 20": 11, "20 to 40": 23, "40 to 60": 18, "60 to 80": 13, "80 to 100": 10, "100 to 120": 9, "120 to 140": 6, "140 to 160": 2, "160 to 180": 1, "180 to 200": 1, "over 200": 5}, "percent_of_heat_by_branch": {"1": 25, "2": 17, "3": 18, "4": 6, "5": 9, "6": 4, "7 to 24": 21}, "modes_that_carry_the_most_heat": [{"branch": 3, "at": "q = (1/17, 0, 0)", "equivalent_wavevectors": 6, "frequency_cm-1": 29, "speed_km_per_s": 5.0, "lifetime_ps": 46, "percent_of_heat": 4.4}, {"branch": 1, "at": "q = (1/17, 0, 1/5)", "equivalent_wavevectors": 6, "frequency_cm-1": 20, "speed_km_per_s": 2.5, "lifetime_ps": 190, "percent_of_heat": 4.1}, {"branch": 1, "at": "q = (1/17, 0, 0)", "equivalent_wavevectors": 6, "frequency_cm-1": 16, "speed_km_per_s": 2.6, "lifetime_ps": 150, "percent_of_heat": 4.0}, {"branch": 1, "at": "q = (0, 1/17, 1/5)", "equivalent_wavevectors": 6, "frequency_cm-1": 19, "speed_km_per_s": 2.5, "lifetime_ps": 130, "percent_of_heat": 2.8}, {"branch": 2, "at": "q = (1/17, 0, 0)", "equivalent_wavevectors": 6, "frequency_cm-1": 17, "speed_km_per_s": 3.0, "lifetime_ps": 72, "percent_of_heat": 2.4}, {"branch": 3, "at": "q = (0, 0, 1/5)", "equivalent_wavevectors": 2, "frequency_cm-1": 27, "speed_km_per_s": 4.6, "lifetime_ps": 78, "percent_of_heat": 2.4}, {"branch": 2, "at": "q = (0, 1/17, 1/5)", "equivalent_wavevectors": 6, "frequency_cm-1": 22, "speed_km_per_s": 2.7, "lifetime_ps": 57, "percent_of_heat": 1.4}, {"branch": 3, "at": "q = (1/17, 0, 1/5)", "equivalent_wavevectors": 6, "frequency_cm-1": 41, "speed_km_per_s": 5.0, "lifetime_ps": 17, "percent_of_heat": 1.4}], "heat_capacity_weighted_anharmonic_linewidth_percent_of_frequency": 1.9, "cubic_forces_at_classical_thermal_displacements_percent_of_harmonic": 21, "four_phonon_percent_of_heat_carrying_phonons_scattering": 10, "tunnelling_percent_of_conductivity": 2}, "structure": {"cell": {"a": 3.937, "c": 11.608}, "sites": [["Sr", "1a", 0, 0, 0], ["Sr", "1b", "1/3", "2/3", 0.4961], ["Zn", "1c", "2/3", "1/3", 0.2298], ["Mn", "1c", "2/3", "1/3", 0.7303], ["O", "1c", "2/3", "1/3", 0.0679], ["O", "1c", "2/3", "1/3", 0.5646], ["S", "1a", 0, 0, 0.3029], ["S", "1b", "1/3", "2/3", 0.8066]], "relaxed_in": "r²SCAN", "starting_structure": "a calculated one from the Open Quantum Materials Database"}, "ground_state": {"method": "r²SCAN", "program": "dft", "energy_above_hull_meV_per_atom": 23, "magnetic_order": "antiferromagnetic"}, "notes_on_the_results": {"notes": ["The forces are those of the antiferromagnetic state that was calculated, at 0 K. Its spins then have less symmetry than the crystal, so the fit averages the force constants over their domains, and misses the harmonic forces by 2.2%. Heat that the spins carry is left out, and so is their scattering of phonons. That scattering would lower the lattice's part, above all where the spins are disordered. In our test at 300 K, MnF₂, MnO and MnTe, and NiO and Fe₂O₃ with a U, came out at 0.7 to 1.4 times their measured conductivities, but Cr₂O₃ at 3.4 times.", "The conductivity would be 12% higher without four-phonon scattering, and 3% lower in the relaxation-time approximation.", "Our own correction for the longest sound waves, which phono3py's mesh samples poorly, gives 11% of the conductivity.", "By the fitted force constants, the lowest optical mode at Γ is 67 cm⁻¹, moving the atoms mostly perpendicular to c, with 56% of its kinetic energy on Sr (32% on Sr2 and 24% on Sr1), 17% on Zn and 11% on Mn; and the lowest mode of the waves that double the cell, at A, is 39 cm⁻¹, moving the atoms mostly perpendicular to c, with 44% of its kinetic energy on Sr (27% on Sr1 and 17% on Sr2), 34% on Zn and 14% on S (14% on S1). Under 40 cm⁻¹ the fit can be off by tens of cm⁻¹, and can hide a weak instability. A mode can be low because its atoms are heavy, so these shares needn't show which atom is held most loosely.", "A separate calculation of its harmonic spectrum, by frozen waves, found no imaginary mode at its own wavevectors.", "The remaining notes are on the crystal's structure and ground state.", "A non-collinear magnetic order, of which none was calculated, is likely to be lower.", "In its magnetic order, a distortion shifts atoms by up to 0.02 Å, which is averaged out in the structure that is given.", "Without a U, the gap in r²SCAN of a compound with moments on an open d shell can be several times too narrow."]}, "run_times": {"this_property": ["Drawing of randomly displaced supercells: 2 s on 4 vCPUs (Intel Xeon).", "r²SCAN single point, 48 runs (spin-polarised): from 18 s (128 atoms, 1 k-point) to 1.7 min (160 atoms, 4 k-points) on 16 vCPUs, summing to 32 min.", "PBEsol+U single point (32 atoms, 18 k-points, spin-polarised): 44 s on 4 vCPUs (AMD EPYC).", "PBEsol+U single point (32 atoms, 75 k-points, spin-polarised): 40 s on 16 vCPUs (AMD EPYC).", "PBEsol+U relaxation (32 atoms, 18 k-points, spin-polarised, 5 steps): 29 s on 16 vCPUs (AMD EPYC).", "PBEsol+U single point with band energies, 2 runs (32 atoms, 75 k-points, spin-polarised): 47 s (bands at 13 k-points) and 78 s (bands at 48 k-points) on 16 vCPUs (AMD EPYC).", "PBEsol+U DFPT permittivity and Born charges with their ground state (32 atoms, 24 k-points, further k-points of its own for the field's response, spin-polarised): 2.6 min on 16 vCPUs (AMD EPYC).", "phono3py and FourPhonon, phonon Boltzmann transport with three-phonon scattering and randomly sampled four-phonon processes, after a fit of force constants to given forces (8 atoms, 1,445 three-phonon q-points): 5.5 min on 16 vCPUs (AMD EPYC).", "Together these used 12 vCPU-hours."]}}